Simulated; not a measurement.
{"formula": "ScTa2Mn9", "space_group": "R-3m", "property": "Bader charges", "method": {"name": "r²SCAN, with Bader's analysis of the density", "program": "our DFT code", "known_error": "In our tests on over 100 crystals, our DFT code's and VASP's mean charges of an element differed by 0.01 e in the median, and by about 0.3 e at most, in perchlorates, where our DFT code's match a calculation with all the electrons."}, "notes": ["A Bader charge is not an oxidation state: in a salt it's usually smaller, and in an alloy it also counts how the atoms share the space.", "Our own script averages the atoms' charges, and gives any maximum of the density on a bond between two like atoms of a non-metal or metalloid to those atoms.", "Electrons between the atoms, as in an electride, count as an atom's unless the density has a maximum there.", "The values leave out spin–orbit coupling.", "The remaining notes are on the crystal's structure and ground state.", "r²SCAN can give a metal moments that are too large, or that the real one lacks, and can choose the wrong order.", "r²SCAN's large moments on Mn made several metals' volumes over 5% too large in our tests."], "caution": "The crystal's structure or ground state is in some doubt; see the notes after the results.", "structure": {"cell": {"a": 5.029, "c": 24.279}, "sites": [["Sc", "3a", 0, 0, 0], ["Ta", "6c", 0, 0, 0.142], ["Mn", "3b", 0, 0, 0.5], ["Mn", "6c", 0, 0, 0.3371], ["Mn", "18h", 0.1617, 0.8383, 0.2465]], "relaxed_in": "r²SCAN", "starting_structure": "a calculated one from the Alexandria database"}, "values": {"mean_charges_e": {"Sc": 1.56, "Ta": 0.62, "Mn": -0.31}, "mean_basin_volumes_Å3": {"Sc": 11.6, "Ta": 17.4, "Mn": 14.5}}, "ground_state": {"method": "r²SCAN", "program": "our DFT code", "energy_above_hull_meV_per_atom": 75, "magnetic_order": "antiferromagnetic"}, "notes_on_the_results": {"notes": ["The remaining notes are on the crystal's structure and ground state.", "In its magnetic order, a distortion strains the crystal by up to 1.2% and shifts atoms by up to 0.09 Å, which is averaged out in the structure that is given."]}, "run_times": {"this_property": ["Our DFT code, r²SCAN single point with Bader charges (24 atoms, 270 k-points, spin-polarised): 3.0 min on 16 vCPUs (AMD EPYC)."]}}